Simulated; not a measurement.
{"formula": "TiPd6Pt", "space_group": "P4/mmm", "property": "plasma frequency and Fermi velocity", "method": {"name": "r²SCAN", "program": "The DFT code and BoltzTraP2 26.3.1", "known_error": "In our tests on 28 metals, its plasma frequencies missed the measured ones by 13% in the median and were mostly too high, most of all in the magnets Fe and FeSn, at 1.7 and 2.6 times the measured."}, "notes": ["BoltzTraP2 interpolated the bands from 2795 irreducible k-points. The sums over the Fermi surface are at 300 K, without spin–orbit coupling. The plasma frequency is Drude's, unscreened. All electrons are taken to have one mean free path λ, which isn't calculated. Correlations that make electrons heavier are left out."], "values": {"plasma_frequency_eV": 4.06, "rms_fermi_velocity_1e5_m_per_s": 3.05, "resistivity_times_mean_free_path_1e-16_ohm_m2": 11.1, "lowest_plasma_frequency_eV": 3.89, "highest_plasma_frequency_eV": 4.14, "resistivity_times_mean_free_path_along_best_axis_1e-16_ohm_m2": 10.6, "resistivity_times_mean_free_path_along_worst_axis_1e-16_ohm_m2": 11.4}, "structure": {"cell": {"a": 5.524, "c": 3.906}, "sites": [["Ti", "1a", 0, 0, 0], ["Pd", "2f", 0, 0.5, 0], ["Pd", "4k", 0.2456, 0.2456, 0.5], ["Pt", "1c", 0.5, 0.5, 0]], "relaxed_in": "r²SCAN", "starting_structure": "a calculated one from the Alexandria database"}, "ground_state": {"method": "r²SCAN", "program": "dft", "energy_above_hull_meV_per_atom": 63, "magnetic_order": "none"}, "notes_on_the_results": {"notes": ["The plasma frequency is 4.14 eV in the ab plane and 3.89 along c, with a root mean square of 4.06. On their own k-mesh, these sums have 1.01 states per eV and atom at the Fermi level.", "The resistivity times λ is 11.4 × 10⁻¹⁶ Ω m² in the ab plane and 10.6 along c, with a harmonic mean of 11.1."]}, "run_times": {"this_property": ["r²SCAN single point with band energies, 2 runs (8 atoms, 350 k-points): 16 s (bands at 70 k-points) and 21 s (bands at 180 k-points) on 4 vCPUs (AMD EPYC).", "r²SCAN single point with band energies, 10 runs (8 atoms, 350 k-points): from 9 s (bands at 420 k-points) to 17 s (bands at 320 k-points) on 16 vCPUs, summing to 2.1 min.", "BoltzTraP2, band interpolation and Boltzmann transport, 5 runs (8 atoms, 8 bands): from 6 s (70 irreducible k-points) to 59 s (2,795 irreducible k-points) on 4 vCPUs (AMD EPYC), summing to 90 s.", "Together these used 42 vCPU-minutes."]}}